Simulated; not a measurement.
{"formula": "Ba2NiCuN", "space_group": "P4/mmm", "property": "orbital make-up of the electronic states", "method": {"name": "r²SCAN, with Löwdin's projections of the states", "program": "our DFT code", "known_error": "In our tests on 61 crystals, our DFT code and VASP agreed within 0.05 eV on a centre and 1 point on a share nine times in ten, but another choice of orbitals often changes a share by 10 to 60% of itself, and typically moves a centre by 0.1 eV, or by 0.3 for an early metal's d and 0.7 for a metal's p."}, "notes": ["Our DFT code projects the states on free atoms' orbitals, made orthogonal by Löwdin's method, and our own script averages over energy, so counts and shares are approximate.", "A shell's centre is the mean energy of the middle 80% of its filled states, over all its element's atoms, and its marks are the means around their 10% and 90% points. Its count includes its share of the bonds, so a formally empty shell has one too.", "What a shell has below the lowest energy that is counted, as in the 2s bands of N, O and F, is left out, so its count can be short.", "Energies are from the Fermi level, and states are counted down to −12 eV, or −17 for Ba 5p. A shell may have gaps between its marks, so its centre is a mean and needn't be a level. Weight in a distant band can pull a mark far out, and the centre too.", "Densities of states are of both spins, and are converged to about 5%, except beside narrow peaks and in dips. Those at the Fermi level are averaged over about 0.1 eV, so beside a steep edge they take in its tail.", "The rest of the states lies in shells that aren't named, such as most elements' outer s, or in no orbital, as between the atoms. Most metals' empty p shells aren't projected on, so their neighbours' counts and shares take in part of that weight.", "The empty d shell of Ba is projected on for the shares, and not for the counts.", "The d shell of Ba is wide enough to take in part of the neighbours' states, so its weight at the Fermi level can be too high.", "These states are calculated without spin–orbit coupling, which would split Ba 5p."], "values": {"filled_shells": {"Ba 5p": {"electrons_per_atom": 6.0, "centre_eV": -13.92, "lower_mark_eV": -14.8, "upper_mark_eV": -13.2}, "Ni 3d": {"electrons_per_atom": 8.6, "centre_eV": -2.33, "lower_mark_eV": -4.5, "upper_mark_eV": -1.3}, "Cu 3d": {"electrons_per_atom": 9.9, "centre_eV": -2.91, "lower_mark_eV": -3.1, "upper_mark_eV": -2.6}, "N 2p": {"electrons_per_atom": 4.4, "centre_eV": -3.87, "lower_mark_eV": -6.0, "upper_mark_eV": -1.3}}, "states_at_the_fermi_level_per_eV_per_atom": 0.45, "mean_states_per_eV_per_atom_in_ranges_from_the_fermi_level": {"−1.5 to 0 eV": 0.35, "−0.3 to 0 eV": 0.4, "0 to 0.3 eV": 0.63, "0 to 1.5 eV": 0.69}, "shares_at_the_fermi_level_percent": {"Ba 5d": 40, "Ni 3d": 24, "N 2p": 12, "Cu 3d": 1, "the rest": 22}, "states_at_the_fermi_level_per_eV_per_atom_of_its_element": {"Ba 5d": 0.45, "Ni 3d": 0.54, "Cu 3d": 0.025, "N 2p": 0.27}}, "structure": {"cell": {"a": 5.708, "c": 3.551}, "sites": [["Ba", "2e", 0, 0.5, 0.5], ["Ni", "1a", 0, 0, 0], ["Cu", "1c", 0.5, 0.5, 0], ["N", "1b", 0, 0, 0.5]], "relaxed_in": "r²SCAN", "starting_structure": "a calculated one from the Alexandria database"}, "ground_state": {"method": "r²SCAN", "program": "our DFT code", "energy_above_hull_meV_per_atom": 72, "magnetic_order": "none"}, "notes_on_the_results": {"notes": ["Within 1.5 eV of the Fermi level the density of states, per eV and atom and averaged over about 0.1 eV, is highest (0.95) at +0.50 eV. It stays above half of that from +0.03 to +1.08 eV. Within 1.5 eV of the Fermi level it is lowest (0.25) at −1.30 eV."]}, "run_times": {"this_property": ["Our DFT code, r²SCAN single point with density of states, 2 runs (5 atoms, 360 k-points, 2,736-point k-mesh for the density of states): 44 to 45 s each on 4 vCPUs (AMD EPYC).", "Of these, the runs added for the analysis of the shells (methods run: r²SCAN) used 3.0 vCPU-minutes.", "Of these, the runs added for the analysis of the Fermi level (methods run: r²SCAN) used 2.9 vCPU-minutes.", "A calculation may also rest on runs that weren't added for it."]}}